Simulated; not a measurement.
{"formula": "ThPu2Se3", "space_group": "C2/m", "property": "plasma frequency and Fermi velocity", "method": {"name": "r²SCAN+rVV10", "program": "The DFT code and BoltzTraP2 26.3.1", "known_error": "In our tests on 28 metals, its plasma frequencies missed the measured ones by 13% in the median and were mostly too high, most of all in the magnets Fe and FeSn, at 1.7 and 2.6 times the measured."}, "notes": ["BoltzTraP2 interpolated the bands from 1394 irreducible k-points. The sums over the Fermi surface are at 300 K, without spin–orbit coupling. The plasma frequency is Drude's, unscreened. All electrons are taken to have one mean free path λ, which isn't calculated. Correlations that make electrons heavier are left out.", "In reality an actinide's 5f bands are much changed by spin–orbit coupling and by correlation, which are left out, so these figures are only a rough guide wherever those bands reach the Fermi level.", "These are the figures of the magnetic order that is given, and can change much with that order.", "The remaining notes are on the crystal's structure and ground state.", "A partly filled 5f shell has several states in r²SCAN, and a calculation can end in one that is up to 0.1 eV per atom above the lowest, with another gap and another ranking of the magnetic orders. In our tests, r²SCAN's volumes for metals with moments on plutonium ran from 6% too small to 10% too large. An order of the 5f electrons can distort a crystal far more here than it really does: in our tests it strained a cubic one by 3.5%.", "The ground state's moments on plutonium are the spins alone, without the orbital moments that spin–orbit coupling brings. The real moments on plutonium, and their order, may be quite different, and in many such metals they vanish.", "DFT can miss strong correlation in the 5f bands of plutonium, so the real states at the Fermi level may be quite different.", "r²SCAN+rVV10 can give a metal moments that are too large, or that the real one lacks, and can choose the wrong order."], "caution": "The crystal's structure or ground state is in some doubt; see the notes after the results.", "structure": {"cell": {"a": 7.405, "b": 4.062, "c": 10.107, "beta": 92.01}, "sites": [["Th", "2a", 0, 0, 0], ["Pu", "4i", 0.3327, 0, 0.6638], ["Se", "2c", 0, 0, 0.5], ["Se", "4i", 0.333, 0, 0.1723]], "relaxed_in": "r²SCAN+rVV10", "starting_structure": "a guess, made by putting other elements into another crystal's structure, and relaxing or resizing it with learned potentials"}, "values": {"plasma_frequency_eV": 1.18, "rms_fermi_velocity_1e5_m_per_s": 1.56, "resistivity_times_mean_free_path_1e-16_ohm_m2": 63.0, "lowest_plasma_frequency_eV": 0.98, "highest_plasma_frequency_eV": 1.39, "resistivity_times_mean_free_path_along_best_axis_1e-16_ohm_m2": 48.2, "resistivity_times_mean_free_path_along_worst_axis_1e-16_ohm_m2": 83.5}, "ground_state": {"method": "r²SCAN+rVV10", "program": "dft", "energy_above_hull_meV_per_atom": 10, "magnetic_order": "antiferromagnetic"}, "notes_on_the_results": {"notes": ["The plasma frequency is 1.39 eV along b, 1.13 at 15° from c and 0.98 at 15° from the normal to the bc plane, with a root mean square of 1.18. On their own k-mesh, these sums have 0.56 states per eV and atom at the Fermi level.", "The resistivity times λ is 48.2 × 10⁻¹⁶ Ω m² along b, 67.2 at 11° from [10−1] and 83.5 at 25° from the normal to the bc plane, with a harmonic mean of 63.0.", "The remaining notes are on the crystal's structure and ground state.", "The crystal's relaxation began in space group P-3m1 with 6 atoms in the primitive cell, and didn't keep that symmetry.", "The pattern of the opposed spins is in doubt, since the order that was lowest in rougher runs seems to lack a change of structure by which the ground state gained."]}, "run_times": {"this_property": ["r²SCAN+rVV10 single point with band energies, 9 runs (12 atoms, 288 k-points, spin-polarised): from 1.7 min (bands at 196 k-points) to 4.2 min (bands at 320 k-points) on 16 vCPUs (Intel Xeon), summing to 28 min.", "BoltzTraP2, band interpolation and Boltzmann transport, 4 runs (12 atoms): from 4 s (20 bands, 196 irreducible k-points) to 12 s (20 bands, 1,394 irreducible k-points) on 4 vCPUs (AMD EPYC), summing to 27 s.", "Together these used 7.6 vCPU-hours."]}}